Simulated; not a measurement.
{"formula": "SrErCuTe3", "space_group": "Cmcm", "property": "refractive index and optical absorption", "method": {"name": "r²SCAN+rVV10 by independent particles, moved to HSE06's gap, without excitons, local fields, phonons or spin–orbit coupling", "program": "our DFT code", "known_error": "We have no test with 4f electrons held in the core, and in our tests on 54 other crystals with direct gaps over 1.2 eV, it missed the refractive index measured below the gap by 3% on average."}, "notes": ["If p, d or f levels of Te form a band edge, spin–orbit coupling mixes them, which can brighten a weak or forbidden transition, though not one that parity forbids, and can shrink the spread between polarisations. The 4f electrons of Er are held in the core, so every transition from or to them is missing, and the real crystal can absorb light below these onsets.", "The onsets share the error of HSE06's gap. In our tests on 80 compounds of Cu or Ag, HSE06 missed the measured gap by 0.35 eV on average, and was usually too narrow.", "Coordinates of k are in the reciprocal axes of the conventional cell.", "The remaining notes are on the crystal's structure and ground state.", "Er is calculated as trivalent, with its 4f electrons held in the core, so their moment and levels are left out. Its PAW file is pslibrary's, regenerated with an added f projector that was set by agreement with VASP.", "r²SCAN+rVV10 puts Cu's and Ag's filled d levels too high, so such a compound's gap is typically 0.6 to 1.1 eV too narrow, and can close.", "With spin–orbit coupling a gap in r²SCAN+rVV10 is usually too narrow, so it needn't be nearer the real one than the gap without.", "The ground state's values with spin–orbit coupling are our DFT code's without it, plus the changes that VASP finds in r²SCAN, since our DFT code can't add it with our PAW files that hold 4f electrons in the core."], "caution": "Some of these results are doubtful; see the notes after them.", "structure": {"cell": {"a": 4.303, "b": 14.402, "c": 11.202}, "sites": [["Sr", "4c", 0, 0.2455, 0.25], ["Er", "4a", 0, 0, 0], ["Cu", "4c", 0, 0.5298, 0.25], ["Te", "4c", 0, 0.9218, 0.25], ["Te", "8f", 0, 0.3597, 0.5636]], "relaxed_in": "r²SCAN+rVV10", "starting_structure": "a calculated one, made by putting other elements into a structure from the Materials Project or the Crystallography Open Database and relaxing it with the learned potential PET-OMat"}, "values": {"refractive_index_at_long_wavelengths": 2.86, "electronic_permittivity": 8.19, "refractive_index_at_589_nm": 3.27, "refractive_index_at_589_nm_by_polarisation": {"along a": 3.26, "along b": 3.27, "along c": 3.29}, "birefringence_at_long_wavelengths": 0.073, "birefringence_at_589_nm": 0.029, "abbe_number": null, "onset_of_direct_absorption_at_1_per_μm_eV": 1.89, "onset_above_band_gap_eV": 0.69, "onset_of_direct_absorption_at_10_per_μm_eV": 2.95, "direct_absorption_at_589_nm_per_μm": 2.0, "efficiency_of_an_ideal_solar_cell_0.5_μm_thick_by_direct_absorption_percent": 17.0}, "ground_state": {"method": "r²SCAN+rVV10", "program": "our DFT code", "energy_above_hull_meV_per_atom": 0, "magnetic_order_without_4f_moments": "none"}, "notes_on_the_results": {"notes": ["Every transition is moved up by 0.39 eV, which makes the least direct gap 1.49 eV, as in HSE06. The band gap in HSE06 is 1.21 eV, and without phonons nothing is absorbed between the two.", "The transition across r²SCAN+rVV10's least direct gap, at the zone-boundary point k = (0, 1, 0), is weak: its Kane energy 2|p|²/m is 0.03 eV, as a mean over polarisations (0.00 along a, 0.00 along b and 0.08 along c). The first transition at that point whose mean Kane energy is 1 eV or more lies 1.56 eV higher.", "Direct absorption that is under 1 per μm, but can still matter in a thick piece, begins at the least direct gap of 1.49 eV.", "Some polarisation reaches 1 per μm at 1.60 eV, and at 2.41 eV all of them do, a spread of 0.80 eV. By axis, it is first reached at 1.60 eV along a, 1.90 eV along b and 2.41 eV along c.", "Up to 8 eV, the mean ε₂, smoothed by 0.1 eV, has peaks of 12 at 3.5 eV and 9.6 at 5.6 eV.", "Light of 589 nm lies above the direct gap, so the index there is the real part of a complex one, which we haven't tested and which can change fast with the wavelength. The mean index rises by 0.2895 from 656 to 486 nm, for an Abbe number of 7.9, which doesn't count, since the crystal absorbs at or near those wavelengths.", "Sunlight (AM1.5G) offers 39.7 mA/cm² above the band gap of 1.21 eV, of which a film 500 nm thick on a mirror, with no reflection at its front, absorbs 20.7 by direct transitions. With only the radiative loss of a perfect absorber with that gap, a film's efficiency would be 17.0%.", "Spin–orbit coupling, which is left out, narrows the least direct gap by an estimated 0.19 eV, and may move the onsets by as much. The absorption at 589 nm could then be much stronger.", "The remaining notes are on the crystal's structure and ground state.", "The ground state's band edges weren't searched for again with spin–orbit coupling, so its gap with that may be too wide."]}, "run_times": {"this_property": ["Our DFT code, HSE06 single point with band energies (12 atoms, 81 k-points, bands at 3 k-points): 6.2 min on 16 vCPUs (Intel Xeon).", "Our DFT code, HSE06 single point (12 atoms, 81 k-points): 3.5 min on 16 vCPUs (Intel Xeon).", "Our DFT code, r²SCAN+rVV10 single point with independent-particle optics (12 atoms, 96 k-points, 170 bands, k·p interpolation between the k-points): 3.4 min on 4 vCPUs (Intel Xeon).", "Our DFT code, r²SCAN+rVV10 single point with independent-particle optics (12 atoms, 96 k-points, 1 k-point for the optics, 40 empty bands): 90 s on 4 vCPUs (Intel Xeon).", "Together these used 2.9 vCPU-hours."]}}